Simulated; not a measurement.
{"formula": "La2Ir4AlSn3", "space_group": "P-4m2", "property": "Mössbauer parameters", "of": {"nucleus": "119Sn"}, "method": {"name": "r²SCAN", "program": "dft", "known_error": "In our tests its isomer shifts missed 27 measured ones by 0.12 mm/s on average, and its splittings were typically a quarter off, and too large for tin(II)."}, "notes": ["The parameters are for atoms at rest. Velocities are for the γ ray of 23.87 keV. The splitting has the sign of eQVzz, for the excited level's tabulated quadrupole moment Q of −132 mb (Stone, IAEA, INDC(NDS)-0833, 2021). A site's number counts its element's sites in the structure's order.", "The isomer shift is against CaSnO₃ or SnO₂, from the density at the nucleus by a straight line that is fitted to the measured shifts of 27 sites. How well it ranks similar crystals hasn't been tested.", "Spin–orbit coupling is left out, which can move the gradients at and beside Ir and Sn. In our tests it moved some heavy elements' by next to nothing, and Bi's in Bi₂Se₃ by over half."], "structure": {"cell": {"a": 4.41, "c": 10.919}, "sites": [["La", "2g", 0, 0.5, 0.2531], ["Ir", "1a", 0, 0, 0], ["Ir", "1b", 0.5, 0.5, 0], ["Ir", "2g", 0, 0.5, 0.6285], ["Al", "1c", 0.5, 0.5, 0.5], ["Sn", "1d", 0, 0, 0.5], ["Sn", "2g", 0, 0.5, 0.8683]], "relaxed_in": "r²SCAN", "starting_structure": "a guess, made by putting other elements into a known structure and scaling its cell"}, "values": {"sites": {"Sn1": {"isomer_shift_mm_per_s": 1.49, "quadrupole_splitting_mm_per_s": 0.37, "Vzz_1e21_V_per_m2": -4.42, "asymmetry": 0, "Vzz_axis": "along c"}, "Sn2": {"isomer_shift_mm_per_s": 1.5, "quadrupole_splitting_mm_per_s": 0.56, "Vzz_1e21_V_per_m2": -6.78, "asymmetry": 0.03, "Vzz_axis": "along c (towards a neighbouring Ir)"}}, "mean_isomer_shift_mm_per_s": 1.5}, "ground_state": {"method": "r²SCAN", "program": "dft", "energy_above_hull_meV_per_atom": 89, "magnetic_order": "none"}, "notes_on_the_results": {"notes": ["By Löwdin's projections, Sn1's valence shell holds 1.27 s and 2.73 p electrons, of which the p orbital along the axis of Vzz holds 0.97 electrons, and the two across it 0.88 each on average; Sn2's valence shell holds 1.34 s and 2.86 p electrons, of which the p orbital along the axis of Vzz holds 0.98 electrons, and the two across it 0.94 each on average. These counts move charge from anions to cations, so they compare only between sites with like neighbours, and to about 0.03 electron. In our tests an imbalance of under 0.2 electron followed the gradient poorly. In a few test crystals an s electron was worth about +3.6 mm/s of shift, and a p electron −0.4."]}, "run_times": {"this_property": ["r²SCAN single point with electric field gradients (10 atoms, 1,960 k-points): 26 s on 16 vCPUs (AMD EPYC).", "r²SCAN single point with electric field gradients (10 atoms, 800 k-points): 52 s on 4 vCPUs (AMD EPYC).", "r²SCAN single point (10 atoms, 384 k-points): 38 s on 4 vCPUs (AMD EPYC).", "Together these used 13 vCPU-minutes."]}}